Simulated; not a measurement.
{"formula": "Ta4SiC2As", "space_group": "P-6m2", "property": "electric field gradients and quadrupole couplings", "method": {"name": "r²SCAN", "program": "dft", "known_error": "In our tests on 74 crystals, 83 quadrupole couplings of various elements lay typically 10% from the measured ones, and within 25% four times in five, though small ones can be far off."}, "notes": ["The gradients are for atoms at rest. Vzz is the tensor's principal value of largest size. A coupling is the size of eQVzz/h, for the isotope's tabulated quadrupole moment Q (Stone, IAEA, INDC(NDS)-0833, 2021). A site's number counts its element's sites in the structure's order.", "Spin–orbit coupling is left out, which can move the gradients at and beside Ta. In our tests it moved some heavy elements' by next to nothing, and Bi's in Bi₂Se₃ by over half."], "caution": "Some of these results are doubtful; see the notes after them.", "structure": {"cell": {"a": 3.289, "c": 11.93}, "sites": [["Ta", "2g", 0, 0, 0.3449], ["Ta", "2h", "1/3", "2/3", 0.1527], ["Si", "1a", 0, 0, 0], ["C", "2i", "2/3", "1/3", 0.2494], ["As", "1d", "1/3", "2/3", 0.5]], "relaxed_in": "r²SCAN", "starting_structure": "a calculated one from the Open Quantum Materials Database"}, "values": {"sites": {"Ta1": {"Vzz_1e21_V_per_m2": 2.04, "asymmetry": 0.0, "isotope": "181Ta", "quadrupole_coupling_size_MHz": 157, "highest_NQR_line_MHz": 33.6}, "Ta2": {"Vzz_1e21_V_per_m2": -1.65, "asymmetry": 0.0, "isotope": "181Ta", "quadrupole_coupling_size_MHz": 127, "highest_NQR_line_MHz": 27.2}, "Si": {"Vzz_1e21_V_per_m2": -3.6, "asymmetry": 0.0}, "C": {"Vzz_1e21_V_per_m2": 0.1, "asymmetry": 0.0}, "As": {"Vzz_1e21_V_per_m2": -1.04, "asymmetry": 0.0, "Vzz_axis": "along c", "isotope": "75As", "quadrupole_coupling_size_MHz": 7.79, "highest_NQR_line_MHz": 3.9}}}, "ground_state": {"method": "r²SCAN", "program": "dft", "energy_above_hull_meV_per_atom": 49, "magnetic_order": "none"}, "notes_on_the_results": {"notes": ["By Löwdin's projections, As's p orbital along the axis of Vzz holds 1.29 electrons, and the two across it 1.23 each on average. These counts move charge from anions to cations, so they compare only between sites with like neighbours, and to about 0.03 electron. In our tests an imbalance of under 0.2 electron followed the gradient poorly.", "At Ta1, Ta2, Si and C, a coarser mesh of k-points may change the gradient by up to a quarter, or by 0.04 × 10²¹ V/m² where it is small."]}, "run_times": {"this_property": ["r²SCAN single point with electric field gradients (8 atoms, 4,375 k-points): 7 s on 16 vCPUs (AMD EPYC).", "r²SCAN single point with electric field gradients (8 atoms, 2,166 k-points): 30 s on 4 vCPUs (AMD EPYC).", "r²SCAN single point (8 atoms, 1,125 k-points): 22 s on 4 vCPUs (AMD EPYC).", "Together these used 5.3 vCPU-minutes."]}}